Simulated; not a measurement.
{"formula": "Cs5NaAs2", "space_group": "P6_3/mmc", "property": "spin–orbit splittings at the band edges", "method": {"name": "r²SCAN with spin–orbit coupling", "program": "dft", "known_error": "In our tests on 11 semiconductors with no atom heavier than tellurium, r²SCAN's split-off energies were typically 5% under the measured ones (in Carrier and Wei, arXiv:cond-mat/0403409), while its gaps are usually too narrow, and its spin splittings have had only one test against measurement (Sakano et al., arXiv:1205.3005)."}, "notes": ["The bands, and so the gap, were made self-consistent with spin–orbit coupling, with no atom moved.", "The crystal has an inversion, which with time reversal keeps every level twofold, so no band's spins are split."], "caution": "The crystal's structure or ground state is in some doubt; see the notes after the results.", "structure": {"cell": {"a": 6.326, "c": 21.077}, "sites": [["Cs", "2c", "1/3", "2/3", 0.25], ["Cs", "4e", 0, 0, 0.1253], ["Cs", "4f", "1/3", "2/3", 0.0525], ["Na", "2d", "1/3", "2/3", 0.75], ["As", "4f", "1/3", "2/3", 0.62]], "relaxed_in": "r²SCAN+rVV10", "starting_structure": "a calculated one from the Alexandria database"}, "values": {"r²SCAN_gap_without_the_coupling_eV": 0.29, "r²SCAN_gap_with_the_coupling_eV": 0.27, "valence_top_at": "K", "conduction_bottom_at": "Γ", "valence_spin_splitting_meV": 0, "valence_spin_splitting_coefficient_α_eV_Å": 0, "conduction_spin_splitting_meV": 0, "conduction_spin_splitting_coefficient_α_eV_Å": 0}, "ground_state": {"method": "r²SCAN+rVV10", "program": "dft", "energy_above_hull_meV_per_atom": 29, "magnetic_order": "none"}, "notes_on_the_results": {"notes": ["Without the coupling, neither edge is a threefold level that lies clear of the other bands, so no split-off energy is given.", "The remaining notes are on the crystal's structure and ground state.", "In r²SCAN+rVV10, a gap as narrow as this crystal's is often half the real one, or less."]}, "run_times": {"this_property": ["r²SCAN single point, 2 runs (16 atoms): 42 s (32 k-points) and 54 s (72 k-points) on 4 vCPUs (Intel Xeon).", "r²SCAN single point with band energies (16 atoms, 50 k-points, bands at 45 k-points): 14 s on 16 vCPUs (AMD EPYC).", "r²SCAN single point with band energies (16 atoms, 50 k-points, bands at 12 k-points): 77 s on 4 vCPUs (Intel Xeon).", "r²SCAN+SOC single point with band energies (16 atoms, 50 k-points, with a search for the band edges over many further k-points): 44 s on 16 vCPUs (Intel Xeon).", "Together these used 27 vCPU-minutes."]}}